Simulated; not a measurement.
{"formula": "Sr2CaPN", "space_group": "P4/mmm", "property": "Seebeck coefficient against doping and temperature", "of": {"carriers": "electrons"}, "method": {"name": "Boltzmann equation at a constant relaxation time, on r²SCAN's bands with spin–orbit coupling", "program": "The DFT code and BoltzTraP2 26.3.1", "known_error": "In our tests on 18 doped crystals with gaps under 1 eV in r²SCAN, it missed 76 measured coefficients by 24 μV/K in the median, and nine in ten by under 100."}, "notes": ["BoltzTraP2 interpolated the bands from 91 k-points that symmetry leaves distinct, and misses further points near the edges by about 1 meV.", "Each mass is that of one parabolic band with as many electrons and the same conductivity or Seebeck coefficient. Those are of the electrons alone, and count the undoped crystal's own among them.", "The values without an axis are for grains of all orientations side by side.", "While one sign of carrier conducts, the coefficient depends on how the relaxation time changes with energy, and not on its length. The second set of values has scattering in proportion to the density of states, which in doped crystals missed measurements by more, nearly always falling short, and sometimes had the wrong sign.", "Doping only moves the Fermi level in the static crystal's bands, which is crude at 10²¹ per cm³. Phonon drag and polarons are left out, and whether the crystal can be so doped or so heated isn't calculated."], "caution": "Some of these results are doubtful; see the notes after them.", "structure": {"cell": {"a": 5.053, "c": 4.723}, "sites": [["Sr", "2e", 0, 0.5, 0.5], ["Ca", "1a", 0, 0, 0], ["P", "1c", 0.5, 0.5, 0], ["N", "1b", 0, 0, 0.5]], "relaxed_in": "r²SCAN", "starting_structure": "a calculated one from the Alexandria database"}, "values": {"net_doping_per_cm3": [1e+18, 1e+19, 1e+20, 1e+21], "seebeck_coefficient_microvolt_per_K": {"300 K": [-318, -143, -53, null], "600 K": [-424, -238, -110, null], "900 K": [-310, -310, -162, null]}, "seebeck_coefficient_with_scattering_by_density_of_states_microvolt_per_K": {"300 K": [-256, -88, -8, null], "600 K": [-348, -162, -32, null], "900 K": [-346, -217, -66, null]}, "seebeck_coefficient_by_axis_microvolt_per_K": {"a": {"300 K": [-315, -140, -50, null], "600 K": [-419, -233, -106, null], "900 K": [-305, -304, -158, null]}, "c": {"300 K": [-330, -156, -61, null], "600 K": [-444, -258, -121, null], "900 K": [-326, -330, -173, null]}}, "conductivity_over_relaxation_time_1e18_per_ohm_m_s": {"300 K": [0.1, 0.95, 6.6, null], "600 K": [0.086, 0.82, 6.4, null], "900 K": [0.12, 0.72, 6.1, null]}, "conductivity_over_relaxation_time_by_axis_1e18_per_ohm_m_s": {"a": {"300 K": [0.13, 1.2, 7.3, null], "600 K": [0.1, 0.96, 7.1, null], "900 K": [0.13, 0.83, 6.8, null]}, "c": {"300 K": [0.058, 0.56, 5.0, null], "600 K": [0.054, 0.53, 4.9, null], "900 K": [0.081, 0.51, 4.7, null]}}, "undoped_seebeck_coefficient_microvolt_per_K": {"600 K": -127, "900 K": -82}, "undoped_seebeck_coefficient_with_scattering_by_density_of_states_microvolt_per_K": {"600 K": -460, "900 K": -313}, "undoped_seebeck_coefficient_by_axis_microvolt_per_K": {"a": {"600 K": -132, "900 K": -79}, "c": {"600 K": -108, "900 K": -91}}, "undoped_conductivity_over_relaxation_time_1e18_per_ohm_m_s": {"600 K": 0.0053, "900 K": 0.084}, "undoped_conductivity_over_relaxation_time_by_axis_1e18_per_ohm_m_s": {"a": {"600 K": 0.0063, "900 K": 0.097}, "c": {"600 K": 0.0034, "900 K": 0.058}}, "undoped_carriers_of_each_sign_per_cm3": {"600 K": 3.8e+16, "900 K": 7.1e+17}, "fermi_level_above_the_conduction_band_bottom_eV": {"300 K": [-0.03, 0.05, 0.22, null], "600 K": [-0.12, 0.01, 0.2, null], "900 K": [-0.22, -0.06, 0.17, null]}, "conductivity_mass_in_electron_masses": {"300 K": [0.27, 0.3, 0.43, null], "600 K": [0.33, 0.34, 0.44, null], "900 K": [0.38, 0.39, 0.46, null]}, "seebeck_mass_in_electron_masses": {"300 K": [0.25, 0.26, 0.38, null], "600 K": [0.3, 0.31, 0.44, null], "900 K": [0.37, 0.38, 0.49, null]}, "highest_power_factor_over_relaxation_time_1e10_W_per_m_K2_s": {"300 K": 3.3, "600 K": 12, "900 K": 24}, "doping_at_that_power_factor_per_cm3": {"300 K": 5e+20, "600 K": 5e+20, "900 K": 6e+20}, "seebeck_coefficient_at_that_power_factor_microvolt_per_K": {"300 K": -36, "600 K": -65, "900 K": -89}, "with_a_coefficient_of_at_least_100_microvolt_per_K": {"highest_power_factor_over_relaxation_time_1e10_W_per_m_K2_s": {"300 K": 1.9, "600 K": 8.7, "900 K": 24}, "doping_at_that_power_factor_per_cm3": {"300 K": 1e+19, "600 K": 1e+20, "900 K": 4e+20}, "seebeck_coefficient_at_that_power_factor_microvolt_per_K": {"300 K": -136, "600 K": -101, "900 K": -101}}, "gap_of_these_bands_eV": 0.66}, "ground_state": {"method": "r²SCAN", "program": "dft", "energy_above_hull_meV_per_atom": 64, "magnetic_order": "none"}, "notes_on_the_results": {"notes": ["The undoped crystal's own electrons and holes change the coefficient by 10 μV/K or more up to 10¹⁸ per cm³ at 900 K, and the second set's often at heavier doping and lower temperature too. Those values hang on the gap, and on giving electrons and holes the same relaxation time. r²SCAN usually makes a gap too narrow. HSE06 gives these bands a gap of 1.06 eV.", "The bands have a gap of 0.66 eV, against a gap of 0.66 eV without spin–orbit coupling.", "Within 0.3 eV of their bottom, the conduction bands have minima at Γ (one valley) and at Γ (one valley, 0.27 eV higher).", "The undoped values hang on the gap, and the coefficient above all on the assumption that electrons and holes have the same relaxation time. At 600 K they hold only for a perfect crystal, since a real one's defects can outnumber so few carriers. At 300 K the gap is too wide for the sums to give them.", "A null Seebeck coefficient at one doping is where the Fermi level would lie over 0.5 eV beyond the gap, which wasn't calculated.", "The highest power factor is sought among the dopings of 10¹⁷ to 10²¹ per cm³ that give the coefficient the carriers' own sign, and leave the Fermi level within 0.5 eV of the gap. At 300, 600 and 900 K its coefficient is under 100 μV/K in size, so the carriers' own conduction of heat would leave a poor thermoelectric.", "The remaining notes are on the crystal's structure and ground state.", "At its size, the gap in r²SCAN is typically 20 to 40% too narrow, by our tests, and can be under half the real one."]}, "run_times": {"this_property": ["r²SCAN+SOC single point with band energies (5 atoms, 150 k-points, bands at 45 k-points): 9 s on 16 vCPUs (Intel Xeon).", "r²SCAN+SOC single point with band energies, 3 runs (5 atoms, 150 k-points): from 13 s (bands at 23 k-points) to 42 s (bands at 40 k-points) on 4 vCPUs (Intel Xeon), summing to 73 s.", "BoltzTraP2, band interpolation and Boltzmann transport (5 atoms, 10 bands, 91 irreducible k-points): 10 s on 4 vCPUs (Intel Xeon).", "BoltzTraP2, band interpolation and search for valleys (5 atoms, 10 bands, 91 irreducible k-points): 8 s on 4 vCPUs (Intel Xeon).", "Together these used 8.5 vCPU-minutes."]}}